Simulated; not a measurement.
{"formula": "SrMn2S4", "space_group": "Fdd2", "property": "orbital make-up of the electronic states", "method": {"name": "r²SCAN, with Löwdin's projections of the states", "program": "our DFT code", "known_error": "In our tests on 61 crystals, our DFT code and VASP agreed within 0.05 eV on a centre and 1 point on a share nine times in ten, but another choice of orbitals often changes a share by 10 to 60% of itself, and typically moves a centre by 0.1 eV, or by 0.3 for an early metal's d and 0.7 for a metal's p."}, "notes": ["Our DFT code projects the states on free atoms' orbitals, made orthogonal by Löwdin's method, and our own script averages over energy, so counts and shares are approximate.", "A shell's centre is the mean energy of the middle 80% of its filled states, over all its element's atoms, and its marks are the means around their 10% and 90% points. Its count includes its share of the bonds, so a formally empty shell has one too.", "Energies are from the valence-band top, and states are counted down to −12 eV, or −17 for S 3p. A shell may have gaps between its marks, so its centre is a mean and needn't be a level. Weight in a distant band can pull a mark far out, and the centre too.", "The shares of the highest filled and the lowest empty state are means over any states that are degenerate with them. Those within 0.3 eV can differ, since a flatter band nearby can outweigh that state.", "The rest of the states lies in shells that aren't named, such as most elements' outer s, or in no orbital, as between the atoms. Most metals' empty p shells aren't projected on, so their neighbours' counts and shares take in part of that weight.", "The empty d shell of Sr is projected on for the shares, and not for the counts.", "The d shell of Sr is wide enough to take in part of the neighbours' states, so its weight in the filled states can be too high.", "The remaining notes are on the crystal's structure and ground state.", "r²SCAN can choose the wrong magnetic order, or give one to a crystal that really has none."], "caution": "The crystal's structure or ground state is in some doubt; see the notes after the results.", "values": {"filled_shells": {"Mn 3d": {"electrons_per_atom": 5.3, "centre_eV": -2.94, "lower_mark_eV": -4.4, "upper_mark_eV": -1.1}, "S 3p": {"electrons_per_atom": 5.0, "centre_eV": -2.57, "lower_mark_eV": -4.5, "upper_mark_eV": -0.7}}, "shares_within_0.3_eV_of_the_valence_band_top_percent": {"S 3p": 72, "Mn 3d": 23, "Sr 4d": 2, "the rest": 3}, "shares_within_0.3_eV_of_the_conduction_band_bottom_percent": {"S 3p": 48, "Mn 3d": 38, "Sr 4d": 5, "the rest": 10}, "shares_of_the_highest_filled_state_percent": {"S 3p": 70, "Mn 3d": 27, "Sr 4d": 1, "the rest": 2}, "shares_of_the_lowest_empty_state_percent": {"S 3p": 43, "Mn 3d": 40, "Sr 4d": 5, "the rest": 12}}, "structure": {"cell": {"a": 11.177, "b": 14.021, "c": 7.877}, "sites": [["Sr", "8a", 0, 0, 0], ["Mn", "16b", 0.0977, 0.0984, 0.5883], ["S", "16b", 0.0503, 0.1249, 0.305], ["S", "16b", 0.111, 0.4172, 0.1168]], "relaxed_in": "r²SCAN", "starting_structure": "a calculated one from the Alexandria database"}, "ground_state": {"method": "r²SCAN", "program": "our DFT code", "energy_above_hull_meV_per_atom": 40, "magnetic_order": "antiferromagnetic"}, "notes_on_the_results": {"notes": ["The remaining notes are on the crystal's structure and ground state.", "Without a U, the gap in r²SCAN of a compound with moments on an open d shell can be several times too narrow."]}, "run_times": {"this_property": ["Our DFT code, r²SCAN single point with density of states, 2 runs (14 atoms, 5×5×5 k-mesh, 10×10×10 k-mesh for the density of states, spin-polarised): 2.8 to 3.2 min each on 16 vCPUs (AMD EPYC).", "Of these, the runs added for the analysis of the shells (methods run: r²SCAN) used 44 vCPU-minutes.", "Of these, the runs added for the analysis of the band edges (methods run: r²SCAN) used 51 vCPU-minutes.", "A calculation may also rest on runs that weren't added for it."]}}